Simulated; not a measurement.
{"formula": "Ag2HfCl6", "space_group": "P-31m", "property": "relaxed structure and formation energy", "method": {"name": "r²SCAN+rVV10", "program": "dft", "known_error": "On layered crystals in our tests, it missed measured formation enthalpies by 0.08 eV per atom and volumes by 1.9% on average. Its competing phases and elements may have used any of our builds. Put on one zero, their energies agreed within 0.13 meV per atom in nine of ten, but about one magnetic run in fifty ended in another state."}, "notes": ["A learned potential took the relaxation's first steps, and DFT finished it. No distortion of lower symmetry was looked for, except any that an order of spins or orbitals brings, so the crystal may be unstable against one.", "The values with spin–orbit coupling rest on a further run, with no atom moved. All the others leave it out.", "The hull is built from a list of measured and predicted phases of these elements, in the same method. Most of those were relaxed by a learned potential and then loosely by DFT, which in a few left the potential's cell as it was.", "In our tests the cohesive energies of 22 transition metals missed by 0.4 eV per atom on average, and a compound carries its elements' errors in proportion.", "The formation energy is relative to fcc Ag, hcp Hf and Cl₂ molecules.", "r²SCAN+rVV10 puts Cu's and Ag's filled d levels too high, so such a compound's gap is typically 1 to 2 eV too narrow, and can close."], "structure": {"cell": {"a": 6.648, "c": 5.89}, "sites": [["Ag", "2c", "1/3", "2/3", 0], ["Hf", "1a", 0, 0, 0], ["Cl", "6k", 0.3005, 0, 0.2457]], "relaxed_in": "r²SCAN+rVV10", "before_relaxation": {"source": "a calculated one, made by putting other elements into a structure from the Materials Project or the Crystallography Open Database and relaxing it with the learned potential PET-OMat", "space_group": "P-31m", "cell": {"a": 6.823, "c": 6.424}, "sites": [["Ag", "2c", "1/3", "2/3", 0], ["Hf", "1a", 0, 0, 0], ["Cl", "6k", 0.2957, 0, 0.223]]}}, "values": {"formation_energy_eV_per_atom": -1.497, "energy_above_hull_meV_per_atom": 19, "cohesive_energy_eV_per_atom": 3.82, "band_gap_eV": 2.91, "gap_is_direct": false, "least_direct_gap_eV": 3.0, "density_g_per_cm3": 4.47, "volume_Å3_per_atom": 25.05, "magnetic_order": "none", "formation_energy_with_spin_orbit_eV_per_atom": -1.493, "band_gap_with_spin_orbit_eV": 2.86, "least_direct_gap_with_spin_orbit_eV": 2.95, "dimensions_of_bonding": 2, "is_polar": false, "nearest_neighbours_Å": {"Hf–Cl": 2.47, "Ag–Cl": 2.75}, "neighbours": {"Ag": "6 Cl at 2.75 Å [AgCl₆ octahedron, angles 80 to 95°]", "Hf": "6 Cl at 2.47 Å [HfCl₆ octahedron]", "Cl": "1 Hf at 2.47 Å and 2 Ag at 2.75 Å"}, "shortest_distances_of_other_pairs_Å": {"Ag–Ag": 3.84, "Ag–Hf": 3.84}, "lowest_mixture_of_other_formulas": [{"formula": "HfCl4", "space_group": "P2/c", "share_of_atoms": 0.556, "formation_energy_eV_per_atom": -2.168, "structure_is_from": "the Materials Project"}, {"formula": "AgCl", "space_group": "Fm-3m", "share_of_atoms": 0.444, "formation_energy_eV_per_atom": -0.673, "structure_is_from": "the Materials Project"}], "energy_above_that_mixture_meV_per_atom": 7}, "notes_on_the_results": {"notes": ["Through its 6 Cl, Ag shares edges with 3 Ag and 3 Hf. Through its 6 Cl, Hf shares edges with 6 Ag.", "The strongest bonds, judged by their lengths, form layers, and the shortest contact between those is Cl–Cl at 3.60 Å.", "The crystal lies 19 meV per atom above another structure of this formula, one from Alexandria in space group P2_1/c. That structure has a formation energy of −1.516 eV per atom and 23.0 Å³ per atom, and is listed with 18 atoms in its primitive cell. On its own mesh of k-points, that structure's gap is 3.2 eV in r²SCAN+rVV10.", "No moments survive from a start with parallel spins.", "The band gap is indirect, from a point near k = (0.25, −0.12, 0.37) to Γ. The least direct gap lies at a point near k = (0.05, −0.03, 0.45). Here k is in the reciprocal axes of the conventional cell."]}, "run_times": {"relaxation_and_ground_state": ["r²SCAN+rVV10 single point, 2 runs (9 atoms): 6 s (4×4×4 k-mesh, spin-polarised) and 7 s (36 k-points) on 4 vCPUs (AMD EPYC).", "r²SCAN+rVV10 relaxation, 3 runs (9 atoms): from 5 s (4×4×4 k-mesh, 2 steps) to 19 s (252 k-points, 2 steps) on 4 vCPUs, summing to 33 s.", "r²SCAN+rVV10 single point with band energies, 4 runs (9 atoms, 4×4×4 k-mesh): from 6 s (bands at 21 k-points) to 41 s (bands at 63 k-points) on 4 vCPUs, summing to 71 s.", "r²SCAN+rVV10+SOC single point with band energies (9 atoms, 36 k-points, bands at 11 k-points): 16 s on 4 vCPUs (AMD EPYC).", "Together these used 8.9 vCPU-minutes."]}}